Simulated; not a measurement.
{"formula": "Y2MgSn9", "space_group": "P4/mmm", "property": "plasma frequency and Fermi velocity", "method": {"name": "r²SCAN", "program": "The DFT code and BoltzTraP2 26.3.1", "known_error": "In our tests on 28 metals, its plasma frequencies missed the measured ones by 13% in the median and were mostly too high, most of all in the magnets Fe and FeSn, at 1.7 and 2.6 times the measured."}, "notes": ["BoltzTraP2 interpolated the bands from 8265 irreducible k-points. The sums over the Fermi surface are at 300 K, without spin–orbit coupling. The plasma frequency is Drude's, unscreened. All electrons are taken to have one mean free path λ, which isn't calculated. Correlations that make electrons heavier are left out.", "The remaining notes are on the crystal's structure and ground state.", "r²SCAN puts grey tin, the reference for Sn, about 0.1 eV per atom too far below white tin, the metal (against the real difference in Mehl et al., arXiv:2010.07168). So a metal's formation energy can be about 0.1 eV too high for each Sn atom, as our fit to measured intermetallics also finds, with a wide scatter. That changes its energy above the hull only where elemental Sn is a competing phase."], "structure": {"cell": {"a": 4.625, "c": 14.463}, "sites": [["Y", "2g", 0, 0, 0.3405], ["Mg", "1a", 0, 0, 0], ["Sn", "1c", 0.5, 0.5, 0], ["Sn", "2e", 0, 0.5, 0.5], ["Sn", "2h", 0.5, 0.5, 0.3304], ["Sn", "4i", 0, 0.5, 0.1637]], "relaxed_in": "r²SCAN", "starting_structure": "a calculated one from the Alexandria database"}, "values": {"plasma_frequency_eV": 5.26, "rms_fermi_velocity_1e5_m_per_s": 8.15, "resistivity_times_mean_free_path_1e-16_ohm_m2": 15.6, "lowest_plasma_frequency_eV": 5.25, "highest_plasma_frequency_eV": 5.26, "resistivity_times_mean_free_path_along_best_axis_1e-16_ohm_m2": 15.6, "resistivity_times_mean_free_path_along_worst_axis_1e-16_ohm_m2": 15.7}, "ground_state": {"method": "r²SCAN", "program": "dft", "energy_above_hull_meV_per_atom": 116, "magnetic_order": "none"}, "notes_on_the_results": {"notes": ["The plasma frequency is 5.26 eV in the ab plane and 5.25 along c, with a root mean square of 5.26. On their own k-mesh, these sums have 0.41 states per eV and atom at the Fermi level.", "The resistivity times λ is 15.7 × 10⁻¹⁶ Ω m² in the ab plane and 15.6 along c, with a harmonic mean of 15.6."]}, "run_times": {"this_property": ["r²SCAN single point with band energies (12 atoms, 144 k-points, bands at 40 k-points): 17 s on 4 vCPUs (AMD EPYC).", "r²SCAN single point with band energies, 17 runs (12 atoms, 144 k-points): from 12 s (bands at 84 k-points) to 79 s (bands at 1,653 k-points) on 16 vCPUs (AMD EPYC), summing to 11 min.", "BoltzTraP2, band interpolation and Boltzmann transport, 6 runs (12 atoms): from 4 s (6 bands, 40 irreducible k-points) to 71 s (7 bands, 3,087 irreducible k-points) on 4 vCPUs (Intel Xeon), summing to 1.9 min.", "BoltzTraP2, band interpolation and Boltzmann transport (12 atoms, 7 bands, 8,265 irreducible k-points): 5.5 min on 32 vCPUs (AMD EPYC).", "Together these used 6.1 vCPU-hours."]}}